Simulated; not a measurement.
{"formula": "MoO2Br2", "space_group": "Cc", "property": "infrared spectrum", "method": {"name": "r²SCAN+rVV10, from the harmonic vibrations at Γ and the Born charges, with the response to a field in r²SCAN", "program": "dft", "known_error": "In our tests of r²SCAN on 200 measured infrared and Raman lines of 41 crystals, half of the frequencies were within 1.6% and nine in ten within 7%, soft ones worst, but no intensity was compared with a measurement."}, "notes": ["By symmetry, the optical modes are 13A′ + 14A″, seen in both Raman and infrared spectra.", "Only a few kinds of bond are examined in naming a mode's motion, so it may also stretch others.", "The lines are at their harmonic, transverse frequencies. Stability away from Γ wasn't calculated. Intensities are areas, averaged over directions and for a mole of the formula as it's written. A relative one has the largest as 100. Brackets give the direction of the field that is absorbed. Only the main shares of the kinetic energy are given.", "The remaining notes are on the crystal's structure and ground state.", "The gap in r²SCAN+rVV10 is typically 20 to 30% too narrow, by our tests."], "caution": "Some of these results are doubtful; see the notes after them.", "structure": {"cell": {"a": 15.43, "b": 3.91, "c": 7.65, "beta": 104.21}, "sites": [["Mo", "4a", 0, 0.0686, 0], ["O", "4a", 0, 0.0111, 0.7742], ["O", "4a", 0, 0.4927, 0.5197], ["Br", "4a", 0.1611, 0.0198, 0.6227], ["Br", "4a", 0.3389, 0.4805, 0.9632]], "relaxed_in": "r²SCAN+rVV10", "starting_structure": "a calculated one from the Materials Project"}, "values": {"infrared_active_lines": 27, "strongest_line_cm-1": 718, "its_intensity_km_per_mol": 1839, "total_intensity_km_per_mol": 4390, "highest_polar_longitudinal_frequency_cm-1": 944, "lines": [{"frequency_cm-1": 50, "symmetry": "A′ (⊥ b)", "relative_intensity": 0, "raman_active": true, "kinetic_energy": "Br 86%"}, {"frequency_cm-1": 60, "symmetry": "A″ (∥ b)", "relative_intensity": 0, "raman_active": true, "kinetic_energy": "Br 90%"}, {"frequency_cm-1": 73, "symmetry": "A″ (∥ b)", "relative_intensity": 0, "raman_active": true, "kinetic_energy": "Br 65%, Mo 28%"}, {"frequency_cm-1": 77, "symmetry": "A′ (⊥ b)", "relative_intensity": 0, "raman_active": true, "kinetic_energy": "Br 100%"}, {"frequency_cm-1": 80, "symmetry": "A″ (∥ b)", "relative_intensity": 0, "raman_active": true, "kinetic_energy": "Br 100%"}, {"frequency_cm-1": 84, "symmetry": "A′ (⊥ b)", "relative_intensity": 0, "raman_active": true, "kinetic_energy": "Br 100%"}, {"frequency_cm-1": 85, "symmetry": "A″ (∥ b)", "relative_intensity": 0, "raman_active": true, "kinetic_energy": "Br 91%"}, {"frequency_cm-1": 101, "symmetry": "A″ (∥ b)", "relative_intensity": 0, "raman_active": true, "kinetic_energy": "Br 51%, Mo 33%, O 16%"}, {"frequency_cm-1": 102, "symmetry": "A′ (⊥ b)", "relative_intensity": 0, "raman_active": true, "kinetic_energy": "Br 48%, Mo 36%, O 16%"}, {"frequency_cm-1": 150, "symmetry": "A′ (⊥ b)", "relative_intensity": 0, "raman_active": true, "kinetic_energy": "Mo 67%, Br 20%"}, {"frequency_cm-1": 193, "symmetry": "A″ (∥ b)", "relative_intensity": 0, "raman_active": true, "kinetic_energy": "Br 76%"}, {"frequency_cm-1": 226, "symmetry": "A′ (⊥ b)", "relative_intensity": 0, "raman_active": true, "kinetic_energy": "Br 89%"}, {"frequency_cm-1": 250, "symmetry": "A″ (∥ b)", "relative_intensity": 0, "raman_active": true, "kinetic_energy": "O 63%, Mo 21%, Br 16%"}, {"frequency_cm-1": 266, "symmetry": "A′ (⊥ b)", "relative_intensity": 5, "raman_active": true, "kinetic_energy": "O 87%"}, {"frequency_cm-1": 270, "symmetry": "A″ (∥ b)", "relative_intensity": 0, "raman_active": true, "kinetic_energy": "Br 45%, Mo 43%"}, {"frequency_cm-1": 285, "symmetry": "A′ (⊥ b)", "relative_intensity": 9, "raman_active": true, "kinetic_energy": "Br 44%, Mo 41%"}, {"frequency_cm-1": 300, "symmetry": "A″ (∥ b)", "relative_intensity": 3, "raman_active": true, "kinetic_energy": "O 70%, Mo 27%"}, {"frequency_cm-1": 311, "symmetry": "A′ (⊥ b)", "relative_intensity": 0, "raman_active": true, "kinetic_energy": "O 98%"}, {"frequency_cm-1": 319, "symmetry": "A″ (∥ b)", "relative_intensity": 0, "raman_active": true, "kinetic_energy": "O 96%"}, {"frequency_cm-1": 337, "symmetry": "A′ (⊥ b)", "relative_intensity": 4, "raman_active": true, "kinetic_energy": "O 88%"}, {"frequency_cm-1": 361, "symmetry": "A″ (∥ b)", "relative_intensity": 0, "raman_active": true, "kinetic_energy": "O 80%, Mo 19%"}, {"frequency_cm-1": 382, "symmetry": "A″ (∥ b)", "relative_intensity": 2, "raman_active": true, "kinetic_energy": "O 49%, Mo 49%"}, {"frequency_cm-1": 398, "symmetry": "A′ (⊥ b)", "relative_intensity": 9, "raman_active": true, "kinetic_energy": "O 77%, Mo 23%"}, {"frequency_cm-1": 718, "symmetry": "A′ (⊥ b)", "relative_intensity": 100, "raman_active": true, "kinetic_energy": "O 89%", "motion": "stretches Mo–O"}, {"frequency_cm-1": 809, "symmetry": "A″ (∥ b)", "relative_intensity": 87, "raman_active": true, "kinetic_energy": "O 88%", "motion": "stretches Mo–O"}, {"frequency_cm-1": 831, "symmetry": "A′ (⊥ b)", "relative_intensity": 17, "raman_active": true, "kinetic_energy": "O 91%", "motion": "stretches Mo–O"}, {"frequency_cm-1": 944, "symmetry": "A″ (∥ b)", "relative_intensity": 0, "raman_active": true, "kinetic_energy": "O 91%", "motion": "stretches Mo–O"}]}, "ground_state": {"method": "r²SCAN+rVV10", "program": "dft", "energy_above_hull_meV_per_atom": 0, "magnetic_order": "none"}, "notes_on_the_results": {"notes": ["The second strongest line, at 809 cm⁻¹, is 87% as strong as the strongest, so a small error could make them change places.", "The Born charges, as means over directions and each element's atoms, are 5.77 for Mo, −2.13 for O and −0.75 for Br. A line's dipole needn't follow from the mean Born charges, since their principal values run from 4.61 to 6.99 for Mo, from −5.45 to −0.62 for O and from −1.72 to −0.23 for Br."]}, "run_times": {"this_property": ["r²SCAN+rVV10 finite-difference Γ-point phonons with their ground state (10 atoms, 80 k-points): 64 s on 16 vCPUs (AMD EPYC).", "r²SCAN DFPT permittivity and Born charges with their ground state (10 atoms, 80 k-points, further k-points of its own for the field's response): 23 s on 16 vCPUs (AMD EPYC).", "Together these used 23 vCPU-minutes."]}}